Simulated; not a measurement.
{"formula": "Co2Rh9Ir", "space_group": "P4/mmm", "property": "orbital make-up of the electronic states", "method": {"name": "r²SCAN, with Löwdin's projections of the states", "program": "our DFT code", "known_error": "In our tests on 61 crystals, our DFT code and VASP agreed within 0.05 eV on a centre and 1 point on a share nine times in ten, but another choice of orbitals often changes a share by 10 to 60% of itself, and typically moves a centre by 0.1 eV, or by 0.3 for an early metal's d and 0.7 for a metal's p."}, "notes": ["Our DFT code projects the states on free atoms' orbitals, made orthogonal by Löwdin's method, and our own script averages over energy, so counts and shares are approximate.", "A shell's centre is the mean energy of the middle 80% of its filled states, over all its element's atoms, and its marks are the means around their 10% and 90% points. Its count includes its share of the bonds, so a formally empty shell has one too.", "Energies are from the Fermi level, and states are counted down to −12 eV. A shell may have gaps between its marks, so its centre is a mean and needn't be a level. Weight in a distant band can pull a mark far out, and the centre too.", "Densities of states are of both spins, and are converged to about 5%, except beside narrow peaks and in dips. Those at the Fermi level are averaged over about 0.1 eV, so beside a steep edge they take in its tail.", "The rest of the states lies in shells that aren't named, such as most elements' outer s, or in no orbital, as between the atoms. Most metals' empty p shells aren't projected on, so their neighbours' counts and shares take in part of that weight.", "These states are calculated without spin–orbit coupling, which would split Ir 5d.", "The remaining notes are on the crystal's structure and ground state.", "r²SCAN puts the magnetic metals Cr, Fe and Co too low in energy beside many of their compounds, so one that has been made can seem unstable, most of all where that element is among its competing phases.", "r²SCAN can give a metal moments that are too large, or that the real one lacks, and can choose the wrong order."], "structure": {"cell": {"a": 3.79, "c": 11.238}, "sites": [["Co", "2g", 0, 0, 0.3379], ["Rh", "1c", 0.5, 0.5, 0], ["Rh", "2e", 0, 0.5, 0.5], ["Rh", "2h", 0.5, 0.5, 0.3339], ["Rh", "4i", 0, 0.5, 0.1697], ["Ir", "1a", 0, 0, 0]], "relaxed_in": "r²SCAN", "starting_structure": "a calculated one from the Alexandria database"}, "values": {"filled_shells": {"Co 3d": {"electrons_per_atom": 7.5, "centre_eV": -2.88, "lower_mark_eV": -5.0, "upper_mark_eV": -0.6}, "Rh 4d": {"electrons_per_atom": 8.2, "centre_eV": -3.07, "lower_mark_eV": -5.5, "upper_mark_eV": -0.7}, "Ir 5d": {"electrons_per_atom": 7.8, "centre_eV": -3.64, "lower_mark_eV": -6.0, "upper_mark_eV": -0.8}}, "states_at_the_fermi_level_per_eV_per_atom": 0.97, "mean_states_per_eV_per_atom_in_ranges_from_the_fermi_level": {"−1.5 to 0 eV": 1.34, "−0.3 to 0 eV": 1.04, "0 to 0.3 eV": 1.04, "0 to 1.5 eV": 1.07}, "shares_at_the_fermi_level_percent": {"Rh 4d": 69, "Co 3d": 15, "Ir 5d": 9, "the rest": 7}, "states_at_the_fermi_level_per_eV_per_atom_of_its_element": {"Co 3d": 0.85, "Rh 4d": 0.89, "Ir 5d": 1.07}}, "ground_state": {"method": "r²SCAN", "program": "our DFT code", "energy_above_hull_meV_per_atom": 32, "magnetic_order": "antiferromagnetic"}, "notes_on_the_results": {"notes": ["Within 1.5 eV of the Fermi level the density of states, per eV and atom and averaged over about 0.1 eV, is highest (1.54) at −0.85 eV. Within 1.5 eV of the Fermi level it is lowest (0.37) at the upper end of that range."]}, "run_times": {"this_property": ["Our DFT code, r²SCAN single point with density of states (24 atoms, 243 k-points, 867-point k-mesh for the density of states, spin-polarised): 1.7 min on 16 vCPUs (Intel Xeon)."]}}